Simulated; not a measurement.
{"series": "Responses to fields and strains: AlN with 20 Sc on cation sites, in a cell of 48 formula units, stress-free", "what_changes": "the dopants' arrangement", "about": "These values are gathered from the members' own records, and the series may have further members that aren't given here. A pair of members is compared in the methods that have both. The methods disagree on it if two put it in opposite orders, each by more than any stated margin, and it's otherwise too close to tell if one is within that margin. Signs are counted likewise. A percentage is null where the mean size is within the margin. Agreement between methods doesn't show that they're right.", "quantities": [{"quantity": "the wurtzite phase's static permittivity along c", "methods_and_checks": ["DFT, for one domain at 0 K, from structures that the learned potential PET-MAD proposed. Each functional has its own relaxations. Against measurements, the static permittivity of stress-free cells in r²SCAN+rVV10 had errors of −35 to +15% (9 values) in AlN and its alloys."], "members": [{"member": "in quasi-random arrangement 1", "r²SCAN+rVV10": 14.07, "r²SCAN": 13.86, "PBEsol": 15.42, "LDA": 15.74, "HSE06": 13.82}, {"member": "in quasi-random arrangement 2", "r²SCAN+rVV10": 14.5, "r²SCAN": 14.35, "PBEsol": 15.98, "LDA": 16.21, "HSE06": 14.27}, {"member": "in quasi-random arrangement 3", "r²SCAN+rVV10": 14.41, "r²SCAN": 14.24, "PBEsol": 15.98, "LDA": 16.24, "HSE06": 14.16}, {"member": "in quasi-random arrangement 4", "r²SCAN+rVV10": 14.67, "r²SCAN": 14.48, "PBEsol": 16.15, "LDA": 16.53, "HSE06": 14.4}, {"member": "filling adjacent basal planes in turn", "r²SCAN+rVV10": 11.42, "r²SCAN": 11.45, "PBEsol": 12.4, "LDA": 12.16, "HSE06": 11.24}, {"member": "confined to every second basal plane", "r²SCAN+rVV10": 11.85, "r²SCAN": 11.86, "PBEsol": 12.94, "LDA": 12.74, "HSE06": 11.68}, {"member": "filling whole columns along c", "r²SCAN+rVV10": 14.46, "r²SCAN": 14.34, "PBEsol": 15.57, "LDA": 15.66, "HSE06": 14.24}], "agreement": {"margin": 0.05, "all methods": {"on_each_member's_sign": {"agree": 7, "disagree": 0}, "on_each_pair's_order": {"agree": 17, "disagree": 2, "too_close_to_tell": 2}}, "r²SCAN against r²SCAN+rVV10": {"on_each_member's_sign": {"agree": 7, "disagree": 0}, "on_each_pair's_order": {"agree": 19, "disagree": 0, "too_close_to_tell": 2}, "mean_difference": -0.114, "mean_absolute_difference_as_percent_of_the_mean_size": 0.9, "mean_absolute_difference_in_changes_between_members_as_percent_of_their_mean_size": 7.6}, "PBEsol against r²SCAN+rVV10": {"on_each_member's_sign": {"agree": 7, "disagree": 0}, "on_each_pair's_order": {"agree": 18, "disagree": 0, "too_close_to_tell": 3}, "mean_difference": 1.29, "mean_absolute_difference_as_percent_of_the_mean_size": 9.5, "mean_absolute_difference_in_changes_between_members_as_percent_of_their_mean_size": 18.9}, "LDA against r²SCAN+rVV10": {"on_each_member's_sign": {"agree": 7, "disagree": 0}, "on_each_pair's_order": {"agree": 17, "disagree": 1, "too_close_to_tell": 3}, "mean_difference": 1.41, "mean_absolute_difference_as_percent_of_the_mean_size": 10.4, "mean_absolute_difference_in_changes_between_members_as_percent_of_their_mean_size": 37.2}, "HSE06 against r²SCAN+rVV10": {"on_each_member's_sign": {"agree": 7, "disagree": 0}, "on_each_pair's_order": {"agree": 19, "disagree": 0, "too_close_to_tell": 2}, "mean_difference": -0.224, "mean_absolute_difference_as_percent_of_the_mean_size": 1.6, "mean_absolute_difference_in_changes_between_members_as_percent_of_their_mean_size": 3.0}}}, {"quantity": "the wurtzite phase's e33, in C/m²", "methods_and_checks": ["DFT, for one domain at 0 K, from structures that the learned potential PET-MAD proposed. Each functional has its own relaxations. Against measurements, the constants e of stress-free cells in r²SCAN+rVV10 had errors of −13 to +24% (14 values) in AlN and its alloys."], "members": [{"member": "in quasi-random arrangement 1", "r²SCAN+rVV10": 2.88, "r²SCAN": 2.69, "PBEsol": 3.17, "LDA": 3.52, "HSE06": 2.86}, {"member": "in quasi-random arrangement 2", "r²SCAN+rVV10": 3.03, "r²SCAN": 2.88, "PBEsol": 3.32, "LDA": 3.61, "HSE06": 3.02}, {"member": "in quasi-random arrangement 3", "r²SCAN+rVV10": 3.07, "r²SCAN": 2.92, "PBEsol": 3.38, "LDA": 3.67, "HSE06": 3.06}, {"member": "in quasi-random arrangement 4", "r²SCAN+rVV10": 3.07, "r²SCAN": 2.91, "PBEsol": 3.39, "LDA": 3.72, "HSE06": 3.05}, {"member": "filling adjacent basal planes in turn", "r²SCAN+rVV10": 1.72, "r²SCAN": 1.65, "PBEsol": 1.88, "LDA": 1.97, "HSE06": 1.73}, {"member": "confined to every second basal plane", "r²SCAN+rVV10": 1.97, "r²SCAN": 1.87, "PBEsol": 2.17, "LDA": 2.3, "HSE06": 1.99}, {"member": "filling whole columns along c", "r²SCAN+rVV10": 2.98, "r²SCAN": 2.83, "PBEsol": 3.19, "LDA": 3.47, "HSE06": 2.98}], "agreement": {"margin": 0.015, "all methods": {"on_each_member's_sign": {"agree": 7, "disagree": 0}, "on_each_pair's_order": {"agree": 19, "disagree": 1, "too_close_to_tell": 1}}, "r²SCAN against r²SCAN+rVV10": {"on_each_member's_sign": {"agree": 7, "disagree": 0}, "on_each_pair's_order": {"agree": 20, "disagree": 0, "too_close_to_tell": 1}, "mean_difference": -0.139, "mean_absolute_difference_as_percent_of_the_mean_size": 5.2, "mean_absolute_difference_in_changes_between_members_as_percent_of_their_mean_size": 7.5}, "PBEsol against r²SCAN+rVV10": {"on_each_member's_sign": {"agree": 7, "disagree": 0}, "on_each_pair's_order": {"agree": 20, "disagree": 0, "too_close_to_tell": 1}, "mean_difference": 0.254, "mean_absolute_difference_as_percent_of_the_mean_size": 9.5, "mean_absolute_difference_in_changes_between_members_as_percent_of_their_mean_size": 12.2}, "LDA against r²SCAN+rVV10": {"on_each_member's_sign": {"agree": 7, "disagree": 0}, "on_each_pair's_order": {"agree": 19, "disagree": 1, "too_close_to_tell": 1}, "mean_difference": 0.506, "mean_absolute_difference_as_percent_of_the_mean_size": 18.9, "mean_absolute_difference_in_changes_between_members_as_percent_of_their_mean_size": 30.2}, "HSE06 against r²SCAN+rVV10": {"on_each_member's_sign": {"agree": 7, "disagree": 0}, "on_each_pair's_order": {"agree": 20, "disagree": 0, "too_close_to_tell": 1}, "mean_difference": -0.00429, "mean_absolute_difference_as_percent_of_the_mean_size": 0.5, "mean_absolute_difference_in_changes_between_members_as_percent_of_their_mean_size": 3.0}}}, {"quantity": "the wurtzite phase's d33 with its plane clamped, in pm/V", "methods_and_checks": ["DFT, for one domain at 0 K, from structures that the learned potential PET-MAD proposed. Each functional has its own relaxations. Against measurements, the constants d of stress-free cells in r²SCAN+rVV10 had errors of −22 to +28% (9 values) in AlN and its alloys."], "members": [{"member": "in quasi-random arrangement 1", "note": "Its own record lists a doubt. The wurtzite phase's softest strain has a modulus of 67 GPa in r²SCAN+rVV10, 74 GPa in r²SCAN, 45 GPa in PBEsol, 35 GPa in LDA and 68 GPa in HSE06, so the constants d that involve it are uncertain.", "r²SCAN+rVV10": 17.15, "r²SCAN": 15.28, "PBEsol": 22.38, "LDA": 25.93, "HSE06": 16.97}, {"member": "in quasi-random arrangement 2", "note": "Its own record lists a doubt. The wurtzite phase's softest strain has a modulus of 66 GPa in r²SCAN+rVV10, 69 GPa in r²SCAN, 45 GPa in PBEsol, 39 GPa in LDA and 66 GPa in HSE06, so the constants d that involve it are uncertain.", "r²SCAN+rVV10": 18.33, "r²SCAN": 16.97, "PBEsol": 23.79, "LDA": 26.08, "HSE06": 18.42}, {"member": "in quasi-random arrangement 3", "note": "Its own record lists a doubt. The wurtzite phase's softest strain has a modulus of 65 GPa in r²SCAN+rVV10, 67 GPa in r²SCAN, 45 GPa in PBEsol, 42 GPa in LDA and 64 GPa in HSE06, so the constants d that involve it are uncertain.", "r²SCAN+rVV10": 18.89, "r²SCAN": 17.5, "PBEsol": 24.5, "LDA": 26.3, "HSE06": 19.0}, {"member": "in quasi-random arrangement 4", "note": "Its own record lists a doubt. The wurtzite phase's softest strain has a modulus of 66 GPa in r²SCAN+rVV10, 71 GPa in r²SCAN, 45 GPa in PBEsol, 40 GPa in LDA and 66 GPa in HSE06, so the constants d that involve it are uncertain.", "r²SCAN+rVV10": 18.88, "r²SCAN": 17.36, "PBEsol": 24.57, "LDA": 27.11, "HSE06": 18.87}, {"member": "filling adjacent basal planes in turn", "r²SCAN+rVV10": 7.18, "r²SCAN": 6.81, "PBEsol": 8.69, "LDA": 8.85, "HSE06": 7.2}, {"member": "confined to every second basal plane", "r²SCAN+rVV10": 9.04, "r²SCAN": 8.47, "PBEsol": 11.43, "LDA": 11.93, "HSE06": 9.22}, {"member": "filling whole columns along c", "r²SCAN+rVV10": 16.41, "r²SCAN": 15.16, "PBEsol": 20.69, "LDA": 22.99, "HSE06": 16.56}], "agreement": {"margin": 0.05, "all methods": {"on_each_member's_sign": {"agree": 7, "disagree": 0}, "on_each_pair's_order": {"agree": 20, "disagree": 1}}, "r²SCAN against r²SCAN+rVV10": {"on_each_member's_sign": {"agree": 7, "disagree": 0}, "on_each_pair's_order": {"agree": 20, "disagree": 0, "too_close_to_tell": 1}, "mean_difference": -1.19, "mean_absolute_difference_as_percent_of_the_mean_size": 7.9, "mean_absolute_difference_in_changes_between_members_as_percent_of_their_mean_size": 11.5}, "PBEsol against r²SCAN+rVV10": {"on_each_member's_sign": {"agree": 7, "disagree": 0}, "on_each_pair's_order": {"agree": 20, "disagree": 0, "too_close_to_tell": 1}, "mean_difference": 4.31, "mean_absolute_difference_as_percent_of_the_mean_size": 28.5, "mean_absolute_difference_in_changes_between_members_as_percent_of_their_mean_size": 35.5}, "LDA against r²SCAN+rVV10": {"on_each_member's_sign": {"agree": 7, "disagree": 0}, "on_each_pair's_order": {"agree": 20, "disagree": 0, "too_close_to_tell": 1}, "mean_difference": 6.19, "mean_absolute_difference_as_percent_of_the_mean_size": 40.9, "mean_absolute_difference_in_changes_between_members_as_percent_of_their_mean_size": 58.5}, "HSE06 against r²SCAN+rVV10": {"on_each_member's_sign": {"agree": 7, "disagree": 0}, "on_each_pair's_order": {"agree": 20, "disagree": 0, "too_close_to_tell": 1}, "mean_difference": 0.0514, "mean_absolute_difference_as_percent_of_the_mean_size": 0.7, "mean_absolute_difference_in_changes_between_members_as_percent_of_their_mean_size": 2.6}}}, {"quantity": "the wurtzite phase's thickness coupling kt², in %", "methods_and_checks": ["DFT, for one domain at 0 K, from structures that the learned potential PET-MAD proposed. Each functional has its own relaxations. Against measurements, the coupling of stress-free cells in r²SCAN+rVV10 had errors of −4 to +94% (7 values) in AlN and its alloys."], "members": [{"member": "in quasi-random arrangement 1", "r²SCAN+rVV10": 28.4, "r²SCAN": 25.1, "PBEsol": 34.2, "LDA": 39.6, "HSE06": 28.4}, {"member": "in quasi-random arrangement 2", "r²SCAN+rVV10": 30.2, "r²SCAN": 27.8, "PBEsol": 35.9, "LDA": 39.6, "HSE06": 30.6}, {"member": "in quasi-random arrangement 3", "r²SCAN+rVV10": 31.2, "r²SCAN": 28.8, "PBEsol": 37.0, "LDA": 40.1, "HSE06": 31.6}, {"member": "in quasi-random arrangement 4", "r²SCAN+rVV10": 30.9, "r²SCAN": 28.3, "PBEsol": 36.8, "LDA": 40.8, "HSE06": 31.1}, {"member": "filling adjacent basal planes in turn", "r²SCAN+rVV10": 10.9, "r²SCAN": 10.0, "PBEsol": 12.9, "LDA": 13.9, "HSE06": 11.1}, {"member": "confined to every second basal plane", "r²SCAN+rVV10": 14.5, "r²SCAN": 13.1, "PBEsol": 17.8, "LDA": 19.5, "HSE06": 15.0}, {"member": "filling whole columns along c", "r²SCAN+rVV10": 27.6, "r²SCAN": 25.3, "PBEsol": 32.4, "LDA": 36.5, "HSE06": 28.1}], "agreement": {"margin": 0.15, "all methods": {"on_each_member's_sign": {"agree": 7, "disagree": 0}, "on_each_pair's_order": {"agree": 18, "disagree": 2, "too_close_to_tell": 1}}, "r²SCAN against r²SCAN+rVV10": {"on_each_member's_sign": {"agree": 7, "disagree": 0}, "on_each_pair's_order": {"agree": 20, "disagree": 1}, "mean_difference": -2.19, "mean_absolute_difference_as_percent_of_the_mean_size": 8.8, "mean_absolute_difference_in_changes_between_members_as_percent_of_their_mean_size": 10.1}, "PBEsol against r²SCAN+rVV10": {"on_each_member's_sign": {"agree": 7, "disagree": 0}, "on_each_pair's_order": {"agree": 21, "disagree": 0}, "mean_difference": 4.76, "mean_absolute_difference_as_percent_of_the_mean_size": 19.2, "mean_absolute_difference_in_changes_between_members_as_percent_of_their_mean_size": 18.4}, "LDA against r²SCAN+rVV10": {"on_each_member's_sign": {"agree": 7, "disagree": 0}, "on_each_pair's_order": {"agree": 19, "disagree": 1, "too_close_to_tell": 1}, "mean_difference": 8.04, "mean_absolute_difference_as_percent_of_the_mean_size": 32.4, "mean_absolute_difference_in_changes_between_members_as_percent_of_their_mean_size": 36.2}, "HSE06 against r²SCAN+rVV10": {"on_each_member's_sign": {"agree": 7, "disagree": 0}, "on_each_pair's_order": {"agree": 21, "disagree": 0}, "mean_difference": 0.314, "mean_absolute_difference_as_percent_of_the_mean_size": 1.3, "mean_absolute_difference_in_changes_between_members_as_percent_of_their_mean_size": 2.4}}}, {"quantity": "the wurtzite phase's C33, in GPa", "methods_and_checks": ["DFT, for one domain at 0 K, from structures that the learned potential PET-MAD proposed. Each functional has its own relaxations. Against measurements, the stiffness of stress-free cells in r²SCAN+rVV10 had errors of −16 to +14% (19 values) in AlN and its alloys."], "members": [{"member": "in quasi-random arrangement 1", "r²SCAN+rVV10": 168.0, "r²SCAN": 176.0, "PBEsol": 142.0, "LDA": 136.0, "HSE06": 169.0}, {"member": "in quasi-random arrangement 2", "r²SCAN+rVV10": 165.0, "r²SCAN": 170.0, "PBEsol": 140.0, "LDA": 139.0, "HSE06": 164.0}, {"member": "in quasi-random arrangement 3", "r²SCAN+rVV10": 162.0, "r²SCAN": 167.0, "PBEsol": 138.0, "LDA": 139.0, "HSE06": 161.0}, {"member": "in quasi-random arrangement 4", "r²SCAN+rVV10": 163.0, "r²SCAN": 168.0, "PBEsol": 138.0, "LDA": 137.0, "HSE06": 162.0}, {"member": "filling adjacent basal planes in turn", "r²SCAN+rVV10": 240.0, "r²SCAN": 242.0, "PBEsol": 216.0, "LDA": 222.0, "HSE06": 240.0}, {"member": "confined to every second basal plane", "r²SCAN+rVV10": 218.0, "r²SCAN": 221.0, "PBEsol": 190.0, "LDA": 193.0, "HSE06": 216.0}, {"member": "filling whole columns along c", "r²SCAN+rVV10": 181.0, "r²SCAN": 187.0, "PBEsol": 154.0, "LDA": 151.0, "HSE06": 180.0}], "agreement": {"margin": 1.5, "all methods": {"on_each_member's_sign": {"agree": 7, "disagree": 0}, "on_each_pair's_order": {"agree": 16, "disagree": 2, "too_close_to_tell": 3}}, "r²SCAN against r²SCAN+rVV10": {"on_each_member's_sign": {"agree": 7, "disagree": 0}, "on_each_pair's_order": {"agree": 20, "disagree": 0, "too_close_to_tell": 1}, "mean_difference": 4.86, "mean_absolute_difference_as_percent_of_the_mean_size": 2.6, "mean_absolute_difference_in_changes_between_members_as_percent_of_their_mean_size": 6.7}, "PBEsol against r²SCAN+rVV10": {"on_each_member's_sign": {"agree": 7, "disagree": 0}, "on_each_pair's_order": {"agree": 20, "disagree": 0, "too_close_to_tell": 1}, "mean_difference": -25.6, "mean_absolute_difference_as_percent_of_the_mean_size": 13.8, "mean_absolute_difference_in_changes_between_members_as_percent_of_their_mean_size": 5.3}, "LDA against r²SCAN+rVV10": {"on_each_member's_sign": {"agree": 7, "disagree": 0}, "on_each_pair's_order": {"agree": 16, "disagree": 2, "too_close_to_tell": 3}, "mean_difference": -25.7, "mean_absolute_difference_as_percent_of_the_mean_size": 13.9, "mean_absolute_difference_in_changes_between_members_as_percent_of_their_mean_size": 15.8}, "HSE06 against r²SCAN+rVV10": {"on_each_member's_sign": {"agree": 7, "disagree": 0}, "on_each_pair's_order": {"agree": 20, "disagree": 0, "too_close_to_tell": 1}, "mean_difference": -0.714, "mean_absolute_difference_as_percent_of_the_mean_size": 0.5, "mean_absolute_difference_in_changes_between_members_as_percent_of_their_mean_size": 3.1}}}]}